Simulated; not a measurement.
{"formula": "Ba2PtAmO6", "space_group": "C2/m", "property": "Bader charges", "method": {"name": "r²SCAN, with Bader's analysis of the density", "program": "our DFT code", "known_error": "In our tests on over 100 crystals, our DFT code's and VASP's mean charges of an element differed by 0.01 e in the median, and by about 0.3 e at most, in perchlorates, where our DFT code's match a calculation with all the electrons."}, "notes": ["A Bader charge is not an oxidation state: in a salt it's usually smaller, and in an alloy it also counts how the atoms share the space.", "Our own script averages the atoms' charges, and gives any maximum of the density on a bond between two like atoms of a non-metal or metalloid to those atoms.", "The values leave out spin–orbit coupling.", "The remaining notes are on the crystal's structure and ground state.", "Nearly all the compounds of Am from which the hull is built are copies of like elements' compounds, so a missing competing phase is likelier than usual.", "A partly filled 5f shell has several states in r²SCAN, and a calculation can end in one that is up to 0.1 eV per atom above the lowest, with another gap and another ranking of the magnetic orders. An order of the 5f electrons can distort a crystal far more here than it really does: in our tests it strained a cubic one by 3.5%. In our tests against measurement, r²SCAN bound trivalent americium too weakly, by about 0.8 eV for each Am atom, and tetravalent by 0.4. So it can make americium divalent where it really isn't.", "The ground state's moments on americium are the spins alone, without the orbital moments that spin–orbit coupling brings. In trivalent americium, the usual kind, the orbital moment cancels the spin, so americium may really have no moment.", "r²SCAN puts the filled 5f levels of americium too high and the empty ones too low, so the real gap may be much wider than r²SCAN's, as it was by 1.5 to 2 eV in our tests of three dioxides.", "r²SCAN can choose the wrong magnetic order, or give one to a crystal that really has none."], "values": {"mean_charges_e": {"Ba": 1.59, "Pt": 1.63, "Am": 2.28, "O": -1.18}, "mean_basin_volumes_Å3": {"Ba": 22.5, "Pt": 12.2, "Am": 14.8, "O": 12.7}}, "structure": {"cell": {"a": 10.293, "b": 5.944, "c": 10.295, "beta": 109.57}, "sites": [["Ba", "4i", 0.1238, 0, 0.3744], ["Ba", "4i", 0.3741, 0, 0.1258], ["Pt", "4i", 0.25, 0, 0.7499], ["Am", "2a", 0, 0, 0], ["Am", "2d", 0, 0.5, 0.5], ["O", "4i", 0.142, 0, 0.8838], ["O", "4i", 0.3591, 0, 0.6215], ["O", "8j", 0.1222, 0.2405, 0.636], ["O", "8j", 0.1267, 0.2581, 0.1376]], "relaxed_in": "r²SCAN", "starting_structure": "a guess, made by putting other elements into another crystal's structure, with its cell estimated from like compounds, by learned potentials and a fit to DFT's volumes"}, "ground_state": {"method": "r²SCAN", "program": "our DFT code", "energy_above_hull_meV_per_atom": 0, "magnetic_order": "ferrimagnetic"}, "notes_on_the_results": {"notes": ["The remaining notes are on the crystal's structure and ground state.", "The crystal's relaxation began in space group Fm-3m with 10 atoms in the primitive cell, and didn't keep that symmetry.", "Its opposed Am moments are equal, as in an antiferromagnet, and it counts as ferrimagnetic only because no symmetry relates their sites.", "Against the structure on which the magnetic orders were first compared, the lowest one's relaxation shifts atoms by up to 0.17 Å."]}, "run_times": {"this_property": ["Our DFT code, r²SCAN single point with Bader charges (20 atoms, 256 k-points, spin-polarised): 2.9 min on 16 vCPUs (Intel Xeon)."]}}